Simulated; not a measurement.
{"formula": "PtF4", "space_group": "Fdd2", "property": "spin–orbit splittings at the band edges", "method": {"name": "r²SCAN with spin–orbit coupling", "program": "dft", "known_error": "In our tests on 11 semiconductors with no atom heavier than tellurium, r²SCAN's split-off energies were typically 5% under the measured ones (in Carrier and Wei, arXiv:cond-mat/0403409), while its gaps are usually too narrow, and its spin splittings have had only one test against measurement (Sakano et al., arXiv:1205.3005)."}, "notes": ["The bands, and so the gap, were made self-consistent with spin–orbit coupling, with no atom moved.", "Coordinates of k are in the reciprocal axes of the conventional cell.", "The remaining notes are on the crystal's structure and ground state.", "In our tests on compounds of Rh, Ir, Pd, Pt or Au with oxygen or a halogen, the gap in r²SCAN was typically 30 to 50% narrower than HSE06's, which may itself be too wide.", "With spin–orbit coupling a gap in r²SCAN is usually too narrow, so it needn't be nearer the real one than the gap without."], "values": {"r²SCAN_gap_without_the_coupling_eV": 1.84, "r²SCAN_gap_with_the_coupling_eV": 1.71, "valence_top_at": "near k = (0.01, 0.53, 0.22)", "conduction_bottom_at": "near k = (0.06, 0.38, 0)", "valence_spin_splitting_meV": 160, "conduction_spin_splitting_meV": 16}, "structure": {"cell": {"a": 9.288, "b": 9.568, "c": 5.732}, "sites": [["Pt", "8a", 0, 0, 0], ["F", "16b", 0.1181, 0.0857, 0.7766], ["F", "16b", 0.12, 0.0878, 0.2602]], "relaxed_in": "r²SCAN", "starting_structure": "a measured one from the Crystallography Open Database"}, "ground_state": {"method": "r²SCAN", "program": "dft", "energy_above_hull_meV_per_atom": 0, "magnetic_order": "none"}, "notes_on_the_results": {"notes": ["Without the coupling, neither edge is a threefold level that lies clear of the other bands, so no split-off energy is given.", "Spins at the valence edge: the band's two branches lie 162 meV apart, with their spins along [1 0 0]. The edge is a valley away from the k-points at which time reversal makes them meet, so it has no Rashba coefficient. Of such points the band comes nearest to the edge at the zone-boundary point k = (1, 0, 0), 56 meV lower, near which its branches part by 2αk, with α of 0.41 eV Å along [1 0 0], 0.17 along [0 0 1], and next to nothing at right angles to both.", "Spins at the conduction edge: the band's two branches lie 16 meV apart. The edge is a valley away from the k-points at which time reversal makes them meet, so it has no Rashba coefficient. Of such points the band comes nearest to the edge at Γ, 34 meV higher, near which its branches part by 2αk, with α of 0.16 eV Å along [1 0 0], 0.08 along [0 1 0], and next to nothing at right angles to both."]}, "run_times": {"this_property": ["r²SCAN+SOC single point with band energies (10 atoms, 72 k-points, with a search for the band edges): 55 s on 16 vCPUs (AMD EPYC)."]}}